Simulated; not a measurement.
{"formula": "KNpF6", "space_group": "P-31c", "property": "orbital make-up of the electronic states", "method": {"name": "r²SCAN+U (U = 1 eV on Np), with Löwdin's projections of the states", "program": "dft", "known_error": "We haven't tested it with a U on an f shell, and without a U another choice of orbitals often changes a share by 10 to 60% of itself, and typically moves a centre by 0.1 eV, or by 0.3 for an early metal's d and 0.7 for a metal's p."}, "notes": ["The DFT code projects the states on free atoms' orbitals, made orthogonal by Löwdin's method, and our own script averages over energy, so counts and shares are approximate.", "A shell's centre is the mean energy of the middle 80% of its filled states, over all its element's atoms, and its marks are the means around their 10% and 90% points. Its count includes its share of the bonds, so a formally empty shell has one too.", "What a shell has below the lowest energy that is counted, as in the 2s bands of N, O and F, is left out, so its count can be short.", "Energies are from the valence-band top, and states are counted down to −12 eV, or −17 for K 3p. A shell may have gaps between its marks, so its centre is a mean and needn't be a level. Weight in a distant band can pull a mark far out, and the centre too.", "The U lowers the filled states of the shell that it acts on and raises the empty ones, so these figures depend on its size.", "In reality the 5f states of Np are much changed by spin–orbit coupling and by correlation, which are left out, so their figures are only a rough guide.", "The shares of the highest filled and the lowest empty state are means over any states that are degenerate with them. Those within 0.3 eV can differ, since a flatter band nearby can outweigh that state.", "The rest of the states lies in shells that aren't named, such as most elements' outer s, or in no orbital, as between the atoms. Most metals' empty p shells aren't projected on, so their neighbours' counts and shares take in part of that weight.", "The d shell of Np is wide enough to take in part of the neighbours' states, so its weight in the filled states can be too high.", "The remaining notes are on the crystal's structure and ground state.", "The ground state's moments on neptunium are the spins alone, without the orbital moments that spin–orbit coupling brings. The real moments on neptunium, and their order, may be quite different, or they may vanish.", "With spin–orbit coupling a gap in r²SCAN+U is usually too narrow, so it needn't be nearer the real one than the gap without.", "r²SCAN+U can choose the wrong magnetic order, or give one to a crystal that really has none."], "caution": "The crystal's structure or ground state is in some doubt; see the notes after the results.", "structure": {"cell": {"a": 5.473, "c": 12.374}, "sites": [["K", "2c", "1/3", "2/3", 0.25], ["Np", "2b", 0, 0, 0], ["F", "12i", 0.005, 0.3027, 0.1019]], "relaxed_in": "r²SCAN+U (U = 1 eV on Np)", "starting_structure": "a calculated one from the Alexandria database"}, "values": {"filled_shells": {"K 3p": {"electrons_per_atom": 6.0, "centre_eV": -10.72, "lower_mark_eV": -10.8, "upper_mark_eV": -10.6}, "Np 6d": {"electrons_per_atom": 1.3, "centre_eV": -4.07, "lower_mark_eV": -4.6, "upper_mark_eV": -3.7}, "Np 5f": {"electrons_per_atom": 3.4, "centre_eV": -1.8, "lower_mark_eV": -3.6, "upper_mark_eV": 0.0}, "F 2p": {"electrons_per_atom": 5.4, "centre_eV": -3.22, "lower_mark_eV": -4.4, "upper_mark_eV": -2.3}}, "shares_within_0.3_eV_of_the_valence_band_top_percent": {"Np 5f": 79, "F 2p": 20, "the rest": 1}, "shares_within_0.3_eV_of_the_conduction_band_bottom_percent": {"Np 5f": 85, "F 2p": 13, "the rest": 2}, "shares_of_the_highest_filled_state_percent": {"Np 5f": 78, "F 2p": 21, "the rest": 1}, "shares_of_the_lowest_empty_state_percent": {"Np 5f": 88, "F 2p": 10, "the rest": 2}, "other_spins_edge_below_the_valence_band_top_eV": 2.13, "other_spins_edge_above_the_conduction_band_bottom_eV": 0.53, "top_and_bottom_have_opposite_spins": false}, "ground_state": {"method": "r²SCAN+U", "program": "dft", "energy_above_hull_meV_per_atom": 5, "magnetic_order": "ferromagnetic", "kind_of_order_is_decided_in_this_method": false}, "notes_on_the_results": {"notes": ["The highest energy at which K 3p holds most of the states is −10.62 eV, and the next band begins 5.90 eV above that.", "The remaining notes are on the crystal's structure and ground state.", "The magnetic order is undecided, since the lowest states are too close to rank with confidence.", "The electrons with a U may settle in several states, and this is the lowest that a search found in this cell."]}, "run_times": {"this_property": ["r²SCAN+U single point with density of states (16 atoms, 108 k-points, 720-point k-mesh for the density of states, spin-polarised): 1.7 min on 16 vCPUs (Intel Xeon)."]}}